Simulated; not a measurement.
{"formula": "BaLaRh", "space_group": "R-3m", "property": "relaxed structure and formation energy", "method": {"name": "r²SCAN+rVV10", "program": "dft", "known_error": "On layered crystals in our tests, it missed measured formation enthalpies by 0.08 eV per atom and volumes by 1.9% on average. Its competing phases and elements may have used any of our builds. Put on one zero, their energies agreed within 0.13 meV per atom in nine of ten, but about one magnetic run in fifty ended in another state."}, "notes": ["A learned potential took the relaxation's first steps, and DFT finished it. No distortion of lower symmetry was looked for, except any that an order of spins or orbitals brings, so the crystal may be unstable against one.", "The hull is built from a list of measured and predicted phases of these elements, in the same method. Most of those were relaxed by a learned potential and then loosely by DFT, which in a few left the potential's cell as it was.", "In our tests the cohesive energies of 22 transition metals missed by 0.4 eV per atom on average, and a compound carries its elements' errors in proportion.", "The states at the Fermi level are averaged over about 0.1 eV.", "The formation energy is relative to bcc Ba, double hcp La and fcc Rh.", "Our list of phases has no other structure of this formula, so none was compared."], "values": {"formation_energy_eV_per_atom": -0.39, "energy_above_hull_meV_per_atom": 129, "cohesive_energy_eV_per_atom": 4.48, "band_gap_eV": 0.0, "states_at_fermi_level_per_eV_per_atom": 0.51, "unenhanced_sommerfeld_coefficient_mJ_per_K2_per_mol_of_atoms": 1.19, "density_g_per_cm3": 5.7, "volume_Å3_per_atom": 36.8, "magnetic_order": "none", "dimensions_of_bonding": 2, "is_polar": false, "nearest_neighbours_Å": {"La–Rh": 2.79, "Ba–Rh": 3.12}, "neighbours": {"Ba": "3 Rh at 3.12 Å", "La": "3 Rh at 2.79 Å", "Rh": "3 La at 2.79 Å and 3 Ba at 3.12 Å"}, "lowest_mixture_of_other_formulas": [{"formula": "LaRh", "space_group": "P6_3/mmc", "share_of_atoms": 0.667, "formation_energy_eV_per_atom": -0.777, "structure_is_from": "Alexandria"}, {"formula": "Ba", "share_of_atoms": 0.333}], "energy_above_that_mixture_meV_per_atom": 129}, "structure": {"cell": {"a": 4.255, "c": 42.236}, "sites": [["Ba", "6c", 0, 0, 0.2151], ["La", "6c", 0, 0, 0.3747], ["Rh", "6c", 0, 0, 0.0727]], "relaxed_in": "r²SCAN+rVV10", "before_relaxation": {"source": "a calculated one from the Alexandria database", "space_group": "R-3m", "cell": {"a": 4.307, "c": 42.525}, "sites": [["Ba", "6c", 0, 0, 0.2147], ["La", "6c", 0, 0, 0.3746], ["Rh", "6c", 0, 0, 0.072]]}}, "notes_on_the_results": {"notes": ["The strongest bonds, judged by their lengths, form layers, and the shortest contact between those is La–La at 4.27 Å.", "No lower state came from starting with parallel spins."]}, "run_times": {"relaxation_and_ground_state": ["The learned potential PET-MAD, first guess at the structure, which DFT may not use (6 atoms): 11 s on 4 vCPUs (AMD EPYC).", "r²SCAN+rVV10 single point, 4 runs (6 atoms): from 13 s (128 k-points, spin-polarised, light settings) to 33 s (49 k-points, spin-polarised) on 4 vCPUs, summing to 88 s.", "r²SCAN+rVV10 relaxation, 2 runs (6 atoms): 10 s (196 k-points, 6 steps) and 12 s (432 k-points, 4 steps) on 16 vCPUs (AMD EPYC).", "r²SCAN+rVV10 single point with band energies (6 atoms, 256 k-points, bands at 111 k-points): 7 s on 16 vCPUs (AMD EPYC).", "Together these used 14 vCPU-minutes."]}}